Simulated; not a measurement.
{"formula": "RbTl(H2PO4)2", "space_group": "P2_1", "property": "relaxed structure and formation energy", "method": {"name": "r²SCAN", "program": "our DFT code", "known_error": "On oxides and halides in our tests, it missed measured formation enthalpies by 0.07 eV per atom and volumes by 1% on average. Its competing phases and elements may have used any of our builds. Put on one zero, their energies agreed within 0.13 meV per atom in nine of ten, but about one magnetic run in fifty ended in another state."}, "notes": ["The values with spin–orbit coupling rest on a further run, with no atom moved. All the others leave it out. In our tests on six compounds, our DFT code and VASP differed by 0.01 eV per atom on average in the coupling's effect on the formation energy.", "The hull is built from a list of measured and predicted phases of these elements, in the same method. Most of those were relaxed by a learned potential and then loosely by DFT, which in a few left the potential's cell as it was.", "Without spin–orbit coupling, which lowers free atoms of Tl, Pb, Bi and Po, the cohesive energy is too high.", "The formation energy leaves out zero-point energy, which matters with so much hydrogen.", "A label such as H1 counts that element's sites, in the structure's order.", "The formation energy is relative to bcc Rb, hcp Tl, H₂ molecules, black P (measured enthalpies usually start from red P or else from white P, which lies higher) and O₂ molecules.", "Our list of phases has no other structure of this formula, so none was compared.", "The relaxed crystal is itself among the listed phases, one from the Materials Project.", "The gap in r²SCAN is typically 20 to 30% too narrow, by our tests.", "With spin–orbit coupling a gap in r²SCAN is usually too narrow, so it needn't be nearer the real one than the gap without."], "structure": {"cell": {"a": 6.498, "b": 4.512, "c": 14.281, "beta": 92.52}, "sites": [["Rb", "2a", 0.2328, 0, 0.1234], ["Tl", "2a", 0.2267, 0.4527, 0.6183], ["H", "2a", 0.0336, 0.9493, 0.7595], ["H", "2a", 0.2671, 0.4931, 0.9315], ["H", "2a", 0.26, 0.9569, 0.4355], ["H", "2a", 0.5172, 0.9575, 0.7352], ["P", "2a", 0.249, 0.5049, 0.3734], ["P", "2a", 0.2789, 0.9569, 0.8727], ["O", "2a", 0.126, 0.8053, 0.7976], ["O", "2a", 0.1104, 0.644, 0.2975], ["O", "2a", 0.1525, 0.2617, 0.4303], ["O", "2a", 0.1691, 0.1977, 0.9247], ["O", "2a", 0.3386, 0.6958, 0.9415], ["O", "2a", 0.329, 0.7556, 0.4437], ["O", "2a", 0.4477, 0.3723, 0.3303], ["O", "2a", 0.4712, 0.0624, 0.8264]], "relaxed_in": "r²SCAN", "before_relaxation": {"source": "a calculated one from the Materials Project", "space_group": "P2_1", "cell": {"a": 6.569, "b": 4.607, "c": 14.503, "beta": 91.82}, "sites": [["Rb", "2a", 0.2387, 0, 0.1218], ["Tl", "2a", 0.2384, 0.4875, 0.6168], ["H", "2a", 0.0028, 0.9886, 0.7508], ["H", "2a", 0.2579, 0.5034, 0.9296], ["H", "2a", 0.2578, 0.975, 0.4314], ["H", "2a", 0.4968, 0.9907, 0.7513], ["P", "2a", 0.2581, 0.5128, 0.3719], ["P", "2a", 0.258, 0.9672, 0.8715], ["O", "2a", 0.1019, 0.8357, 0.8], ["O", "2a", 0.1053, 0.6459, 0.2995], ["O", "2a", 0.166, 0.2712, 0.4303], ["O", "2a", 0.1687, 0.212, 0.9288], ["O", "2a", 0.3263, 0.7088, 0.9377], ["O", "2a", 0.3267, 0.771, 0.4392], ["O", "2a", 0.4519, 0.3984, 0.3249], ["O", "2a", 0.4529, 0.0771, 0.8239]]}}, "values": {"formation_energy_eV_per_atom": -1.81, "energy_above_hull_meV_per_atom": 3, "cohesive_energy_eV_per_atom": 4.41, "band_gap_eV": 4.98, "gap_is_direct": true, "least_direct_gap_eV": 4.98, "density_g_per_cm3": 3.84, "volume_Å3_per_atom": 13.07, "magnetic_order": "none", "formation_energy_with_spin_orbit_eV_per_atom": -1.798, "band_gap_with_spin_orbit_eV": 4.66, "least_direct_gap_with_spin_orbit_eV": 4.66, "dimensions_of_bonding": 3, "is_polar": true, "nearest_neighbours_Å": {"H–O": 1.02, "P–O": 1.51, "Rb–O": 2.83, "Tl–O": 2.84}, "neighbours": {"Rb": "9 O at 2.83 to 3.63 Å [2 more O at 3.89 to 3.93 Å]", "Tl": "7 O at 2.84 to 3.18 Å [1 more O at 3.43 Å]", "H1, H2 and H4": "1 O at 1.03 to 1.05 Å, facing 1 O at 1.43 to 1.50 Å (O–H···O 176 to 178°)", "H3": "1 O at 1.02 Å, facing 1 O at 1.54 Å (O–H···O 176°)", "P1 and P2": "4 O at 1.51 to 1.59 Å", "O1": "1 H at 1.03 Å, 1 P at 1.58 Å, 1 Rb at 2.97 Å and 1 Tl at 3.11 Å", "O2": "1 H at 1.50 Å (bonded to another atom), 1 P at 1.51 Å, 1 Tl at 2.90 Å and 1 Rb at 3.09 Å", "O3": "1 P at 1.52 Å and 2 Tl at 2.84 and 2.89 Å", "O4": "1 H at 1.48 Å (bonded to another atom), 1 P at 1.51 Å and 2 Rb at 2.99 and 3.00 Å", "O5": "1 H at 1.03 Å, 1 P at 1.57 Å and 2 Rb at 3.04 and 3.10 Å", "O6": "1 H at 1.02 Å, 1 P at 1.59 Å and 2 Tl at 2.94 and 3.18 Å", "O7": "1 H at 1.05 Å, 1 P at 1.57 Å, 1 Tl at 2.91 Å (P–O–Tl 139°) and 1 Rb at 3.63 Å", "O8": "1 H at 1.43 Å (bonded to another atom), 1 P at 1.52 Å and 2 Rb at 2.83 and 3.25 Å"}, "shortest_distances_of_other_pairs_Å": {"Tl–P": 3.51, "Rb–P": 3.61}, "lowest_mixture_of_other_formulas": [{"formula": "RbH2PO4", "space_group": "Fdd2", "share_of_atoms": 0.5, "formation_energy_eV_per_atom": -1.96, "structure_is_from": "the Materials Project"}, {"formula": "TlH2PO4", "space_group": "P2_1/c", "share_of_atoms": 0.5, "formation_energy_eV_per_atom": -1.667, "structure_is_from": "the Materials Project"}], "energy_above_that_mixture_meV_per_atom": 3}, "notes_on_the_results": {"notes": ["DFT reaches this structure both by itself and after a learned potential has taken the relaxation's first steps. No distortion of lower symmetry was looked for, except any that an order of spins or orbitals brings, so the crystal may be unstable against one.", "Through its 7 O, Tl shares an edge with 1 P, and corners with 4 Tl and 5 P. Through its 4 O, P1 shares an edge with 1 Tl, and corners with 4 Tl. Through its 4 O, P2 shares a corner with 1 Tl. That count leaves out Rb.", "No moments survive from a start with parallel spins.", "The band gap is direct, at a point near k = (0, 0.48, 0.5). Here k is in the reciprocal axes of the conventional cell."]}, "run_times": {"relaxation_and_ground_state": ["The learned potential PET-MAD, first guess at the structure, which DFT may not use (32 atoms): 30 s on 4 vCPUs (Intel Xeon).", "Our DFT code, r²SCAN single point, 2 runs (32 atoms, 24 k-points, spin-polarised): 14 to 20 s each on 16 vCPUs (Intel Xeon).", "Our DFT code, r²SCAN single point (32 atoms, 18 k-points): 24 s on 4 vCPUs (Intel Xeon).", "Our DFT code, r²SCAN relaxation, 4 runs (32 atoms): from 10 s (12 k-points, 9 steps) to 45 s (18 k-points, 14 steps) on 16 vCPUs (Intel Xeon), summing to 2.1 min.", "Our DFT code, r²SCAN single point with band energies, 3 runs (32 atoms, 24 k-points): from 15 s (bands at 28 k-points) to 43 s (bands at 38 k-points) on 16 vCPUs (Intel Xeon), summing to 96 s.", "Our DFT code, r²SCAN+SOC single point with band energies, 2 runs (32 atoms, 18 k-points): 23 s (bands at 16 k-points) and 48 s (with a search for the band edges over many further k-points) on 16 vCPUs (Intel Xeon).", "Together these used 91 vCPU-minutes."]}}